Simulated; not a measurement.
{"series": "Films of melt-quenched TaN between two crystals of Rh(111)", "what_changes": "the film's thickness", "about": "These values are gathered from the members' own records, and the series may have further members that aren't given here. A pair of members is compared in the methods that have both. The methods disagree on it if two put it in opposite orders, each by more than any stated margin, and it's otherwise too close to tell if one is within that margin. Signs are counted likewise. A percentage is null where the mean size is within the margin. Agreement between methods doesn't show that they're right.", "quantities": [{"quantity": "the specific resistance at 300 K, in fΩ m²", "methods_and_checks": ["Landauer transmission at zero bias between perfect leads, by plane-wave DFT, with every method on one structure. The value is 1/G − (1/G₁ + 1/G₂)/2, where G₁ and G₂ are the ballistic conductances of the two leads alone. Each quenched film is another random sample. In our first ten, a film's three samples spanned a median 19% in resistance, and 5% (but up to 42%) in rigid work. So a difference of that size between members may be chance, however well the methods agree on it. This method missed its lab check. On sharp joins of 27 pairs of elemental metals, the main method differed from the resistances measured in cold, mostly sputtered multilayers by a factor of 1.8 on average, with 16 too high, and several off by over threefold. A magnet counted by a quarter of the sum of its two spins' resistances. Without the 4 pairs that mix most in those samples the mean factor was 1.6. Where two pairs' measurements differ by over 75%, it ordered them rightly 83% of the time. Through a layer of h-BN it was many orders of magnitude under the one measurement, whose transferred sheet may not have been in clean contact. We found no usable measurement for a conducting liner, a residue or a compound's join."], "members": [{"member": "about 5 Å of melt-quenched TaN", "note": "The film is disordered, apart from any layering: in its most ordered slice of 16 heavy atoms, the strongest Bragg peak off the normal has 0.72 of a lattice's amplitude, against 0.60 for random places. Of its 16 N atoms, the lower lead bonds to 1 and the upper to 3. Other samples, in r²SCAN: 2.41 (0.54 J/m² higher) and 3.48 (0.55 J/m² higher).", "r²SCAN": 3.29, "PBEsol": 2.86, "LAK": 3.66}, {"member": "about 10 Å of melt-quenched TaN", "note": "The film is partly ordered: in its most ordered slice of 16 heavy atoms, the strongest Bragg peak off the normal has 0.90 of a lattice's amplitude, against 0.70 for random places. Of its 31 N atoms, the lower lead bonds to 2 and the upper to none. Other samples, in r²SCAN: 5.31 (0.73 J/m² higher) and 4.67 (0.79 J/m² higher).", "r²SCAN": 6.05, "PBEsol": 5.19, "LAK": 6.91}, {"member": "about 15 Å of melt-quenched TaN", "note": "The film is disordered, apart from any layering: in its most ordered slice of 16 heavy atoms, the strongest Bragg peak off the normal has 0.82 of a lattice's amplitude, against 0.72 for random places. Of its 47 N atoms, the lower lead bonds to none and the upper to none. Other samples, in r²SCAN: 8.13 (0.02 J/m² higher) and 8.43 (0.14 J/m² higher).", "r²SCAN": 8.5, "PBEsol": 7.24, "LAK": 9.52}, {"member": "about 20 Å of melt-quenched TaN", "note": "The film is disordered, apart from any layering: in its most ordered slice of 16 heavy atoms, the strongest Bragg peak off the normal has 0.80 of a lattice's amplitude, against 0.73 for random places. Of its 63 N atoms, the lower lead bonds to none and the upper to none. Other samples, in r²SCAN: 8.98 (0.77 J/m² higher) and 10.3 (1.07 J/m² higher).", "r²SCAN": 8.52, "PBEsol": 7.88, "LAK": 9.09}], "agreement": {"margin": 0.02, "all methods": {"on_each_member's_sign": {"agree": 4, "disagree": 0}, "on_each_pair's_order": {"agree": 5, "disagree": 1}}, "PBEsol against r²SCAN": {"on_each_member's_sign": {"agree": 4, "disagree": 0}, "on_each_pair's_order": {"agree": 5, "disagree": 0, "too_close_to_tell": 1}, "mean_difference": -0.797, "mean_absolute_difference_as_percent_of_the_mean_size": 12.1, "mean_absolute_difference_in_changes_between_members_as_percent_of_their_mean_size": 14.9}, "LAK against r²SCAN": {"on_each_member's_sign": {"agree": 4, "disagree": 0}, "on_each_pair's_order": {"agree": 5, "disagree": 0, "too_close_to_tell": 1}, "mean_difference": 0.705, "mean_absolute_difference_as_percent_of_the_mean_size": 10.7, "mean_absolute_difference_in_changes_between_members_as_percent_of_their_mean_size": 12.3}}}, {"quantity": "the least rigid work of separation that was found, in J/m²", "methods_and_checks": ["Plane-wave DFT, at 0 K, with the other methods as single points. Each quenched film is another random sample. In our first ten, a film's three samples spanned a median 19% in resistance, and 5% (but up to 42%) in rigid work. So a difference of that size between members may be chance, however well the methods agree on it. The stack is parted at the weakest rigid cut that was found, which may run through the film, along one of its faces or just inside a lead. The rigid work of separation leaves each half's atoms as they were. Works of adhesion missed our lab check, on 12 similar pairs, nearly all with Cu. Clean cells at 0 K differed from the measurements, most of which were made hot, by 99% of their size on average (10 too high)."], "members": [{"member": "about 5 Å of melt-quenched TaN", "note": "The film is disordered, apart from any layering: in its most ordered slice of 16 heavy atoms, the strongest Bragg peak off the normal has 0.72 of a lattice's amplitude, against 0.60 for random places. Of its 16 N atoms, the lower lead bonds to 1 and the upper to 3. The cut leaves the film whole, and tears 12 Rh from the lower lead (whose planes have 12). Other samples, in r²SCAN: 3.76 and 3.73.", "r²SCAN": 3.65, "PBEsol": 4.08, "RPBE": 2.91}, {"member": "about 10 Å of melt-quenched TaN", "note": "The film is partly ordered: in its most ordered slice of 16 heavy atoms, the strongest Bragg peak off the normal has 0.90 of a lattice's amplitude, against 0.70 for random places. Of its 31 N atoms, the lower lead bonds to 2 and the upper to none. The cut leaves the film whole, and tears 12 Rh from the upper lead (whose planes have 12). Other samples, in r²SCAN: 3.60 and 3.40.", "r²SCAN": 3.5, "PBEsol": 3.93, "RPBE": 2.78}, {"member": "about 15 Å of melt-quenched TaN", "note": "The film is disordered, apart from any layering: in its most ordered slice of 16 heavy atoms, the strongest Bragg peak off the normal has 0.82 of a lattice's amplitude, against 0.72 for random places. Of its 47 N atoms, the lower lead bonds to none and the upper to none. The cut leaves the film whole, and tears 12 Rh from the upper lead (whose planes have 12). Other samples, in r²SCAN: 3.55 and 3.55.", "r²SCAN": 3.5, "PBEsol": 3.91, "RPBE": 2.77}, {"member": "about 20 Å of melt-quenched TaN", "note": "The film is disordered, apart from any layering: in its most ordered slice of 16 heavy atoms, the strongest Bragg peak off the normal has 0.80 of a lattice's amplitude, against 0.73 for random places. Of its 63 N atoms, the lower lead bonds to none and the upper to none. The cut leaves the film whole, and tears 12 Rh from the lower lead (whose planes have 12). Other samples, in r²SCAN: 3.58 and 3.61.", "r²SCAN": 3.61, "PBEsol": 4.04, "RPBE": 2.88}], "agreement": {"margin": 0.05, "all methods": {"on_each_member's_sign": {"agree": 4, "disagree": 0}, "on_each_pair's_order": {"agree": 4, "disagree": 0, "too_close_to_tell": 2}}, "PBEsol against r²SCAN": {"on_each_member's_sign": {"agree": 4, "disagree": 0}, "on_each_pair's_order": {"agree": 4, "disagree": 0, "too_close_to_tell": 2}, "mean_difference": 0.425, "mean_absolute_difference_as_percent_of_the_mean_size": 11.9, "mean_absolute_difference_in_changes_between_members_as_percent_of_their_mean_size": 10.7}, "RPBE against r²SCAN": {"on_each_member's_sign": {"agree": 4, "disagree": 0}, "on_each_pair's_order": {"agree": 4, "disagree": 0, "too_close_to_tell": 2}, "mean_difference": -0.73, "mean_absolute_difference_as_percent_of_the_mean_size": 20.5, "mean_absolute_difference_in_changes_between_members_as_percent_of_their_mean_size": 10.7}}}]}